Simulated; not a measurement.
{"material": "P2₁/c La₂Si₂O₇(011), distorted by relaxation, on Im-3m Ta(110)", "what": "A dielectric film's permittivity, and the inverse capacitance of its ideal interface, calculated in r²SCAN+rVV10", "check_against_measurements": "The interface capacitance from this method failed its check against measurements, so it is only an ideal, abrupt interface's and shouldn't be taken for a real device's. On six measured capacitors it did worse than guessing, being about 60 m²/F too low for two of amorphous Al₂O₃, for which sapphire stood in, and from 7 too low to 9 too high for the others. The permittivities were far better than guessing, but also missed the bars that were set beforehand: the static one through a few crystals with soft modes, and the electronic one narrowly.", "cell": {"method": "Both lattices are from r²SCAN+rVV10 in VASP, and the electrode is strained to fit the film. This is the pair's smallest fit, whose faces needn't be those that would grow. The learned potential PET-MAD, with D3's dispersion, relaxed 32 placings and chose the endings and how the two lie. r²SCAN+rVV10 in our DFT code then relaxed the stack to 0.01 eV/Å, within any symmetry that it nearly had, and with the electrode's last 3 Å held where that potential left it. The DFT runs have no spin. It wasn't searched for unstable modes, and nothing tests whether the two would react.", "film": {"bulk_lattice_lengths_A": [5.424, 8.746, 14.177], "atoms": 132, "thickness_between_outer_atoms_A": 20.9, "plane_at_the_interface_before_relaxing": "2 La"}, "electrode": {"bulk_lattice_lengths_A": [3.294, 3.294, 3.294], "atoms": 55, "thickness_between_outer_atoms_A": 9.5, "plane_at_the_interface_before_relaxing": "11 Ta", "strain_in_the_plane": "+2.2% and −0.7%"}, "shortest_distance_across": "2.06 Å, from the electrode's Ta to the film's O"}, "warnings": ["Some of these results are doubtful; see the notes after them."], "with_frozen_ions": {"method": "r²SCAN+rVV10, with electrons and then holes drawn in by a charged sheet over the film. The ions are frozen.", "program": "our DFT code", "no_value": "The gate changed the filling of the film's own levels by more than our limit, which is 2% of the added carriers, with both electrons and holes. That says nothing of a real stack's leakage, since this functional's gaps are too narrow and the levels may belong to the film's cut faces."}, "bulk_crystal": {"method": "The dielectric response of the film's bulk crystal in r²SCAN+rVV10, along the film's normal, at 0 K and in a fixed cell", "program": "our DFT code", "known_error": "Against measurements, the electronic value was 5% too high on average (41 crystals). The static one was a median of 5% off (43), but up to 60% too high where a mode is soft, and over three times too high in rutile.", "warnings": ["Some of these results are doubtful; see the notes after them."], "pressure_at_this_lattice_GPa": -0.1, "static_permittivity": 11.3, "electronic_permittivity": 3.26, "notes_on_the_results": {"warnings": ["The static dielectric tensor may be off by 0.1% because a polar mode is soft. Rerun with .accuracy('high') and without any SCF tolerance, then compare the two tensors."]}}, "structure": {"about": "As relaxed above. The first 132 atoms are the film's.", "cell_in_the_plane_A": [[5.424, 0.0], [-0.094, 15.782]], "symbols": "La La O O O O O La O Si O O Si O Si Si O O O La O O O O La O O O Si Si O Si O O Si O La O O O O O La La La La O O O O O La O Si O O Si O Si Si O O O La O O O O La O O O Si Si O Si O O Si O La O O O O O La La La La O O O O O La O Si O O Si O Si Si O O O La O O O O La O O O Si Si O Si O O Si O La O O O O O La La Ta Ta Ta Ta Ta Ta Ta Ta Ta Ta Ta Ta Ta Ta Ta Ta Ta Ta Ta Ta Ta Ta Ta Ta Ta Ta Ta Ta Ta Ta Ta Ta Ta Ta Ta Ta Ta Ta Ta Ta Ta Ta Ta Ta Ta Ta Ta Ta Ta Ta Ta Ta Ta Ta Ta", "positions_A": "4.36 8.89 38.25; 4.45 2.86 38.04; 2.80 10.55 38.03; 0.14 10.82 37.78; 1.43 2.61 37.95; 4.17 0.85 37.41; 0.71 7.69 37.64; 4.09 12.72 37.01; 3.04 4.41 36.90; 1.56 10.75 36.98; 3.23 7.65 36.71; 0.26 4.53 36.81; 1.61 3.65 36.73; 5.44 14.58 36.33; 1.65 7.91 36.33; 4.20 15.63 36.15; 1.90 12.12 36.22; 2.94 14.62 36.01; 1.50 9.50 35.93; 4.33 5.84 35.38; 1.61 2.99 35.22; 1.19 7.00 35.09; 4.70 12.25 34.95; 4.43 0.77 34.81; 1.42 13.67 34.43; 4.10 9.96 33.82; 2.86 4.87 33.73; 4.01 7.31 33.48; 1.65 3.78 33.80; 4.27 11.56 33.56; 0.28 4.64 33.50; 4.32 0.29 33.27; 0.02 15.01 32.90; 2.93 12.22 32.92; 4.16 8.74 32.77; 2.86 15.27 32.89; 1.53 6.82 32.75; 0.06 11.90 32.53; 1.98 2.81 32.56; 4.58 1.52 32.26; 5.51 8.73 31.86; 2.89 8.81 31.72; 4.18 3.82 31.64; 1.48 0.88 31.45; 4.18 13.64 31.18; 1.48 10.74 30.96; 2.78 5.72 30.80; 0.20 5.86 30.65; 1.12 13.04 30.33; 3.72 11.67 30.11; 0.19 2.65 30.07; 4.15 7.71 29.81; 2.71 15.12 29.74; 1.54 5.80 29.72; 2.79 2.41 29.77; 0.11 15.31 29.65; 1.36 14.29 29.33; 5.44 9.91 29.09; 1.43 2.95 29.07; 4.07 10.75 28.84; 1.77 7.18 28.92; 2.84 9.70 28.77; 1.54 4.53 28.70; 4.23 0.98 28.27; 1.39 13.80 27.78; 1.09 2.07 27.76; 4.58 7.64 27.57; 4.19 11.64 27.47; 1.41 8.74 27.07; 4.12 5.20 26.59; 2.83 -0.03 26.51; 3.88 2.54 26.45; 1.49 14.71 26.44; 4.23 6.79 26.25; 0.13 15.57 26.22; 4.20 11.18 25.91; 5.45 10.17 25.58; 2.85 7.33 25.56; 4.12 3.90 25.63; 2.85 10.38 25.48; 1.52 1.97 25.54; 5.46 7.12 25.24; 1.81 13.80 25.13; 4.44 12.43 24.92; 5.46 3.81 24.70; 2.89 3.95 24.54; 4.09 14.74 24.39; 1.36 11.83 24.01; 4.21 8.85 23.79; 1.49 5.89 23.78; 2.77 0.89 23.59; 0.12 0.91 23.52; 0.97 8.04 22.78; 3.63 6.86 22.90; -0.01 13.58 22.69; 4.14 2.85 22.62; 2.69 10.07 22.30; 1.46 0.95 22.60; 2.49 13.18 22.23; 0.14 10.41 22.24; 1.31 9.31 21.85; 5.37 5.06 21.94; 1.17 13.94 21.63; 4.01 5.93 21.66; 1.51 2.45 22.00; 2.82 4.82 21.70; 1.44 15.56 21.50; 4.12 11.88 20.84; 1.27 8.87 20.25; 0.65 13.40 20.21; 4.40 2.76 20.14; 4.09 6.77 20.26; 1.28 3.95 20.14; 4.34 0.37 19.15; 2.58 10.98 19.32; 3.41 13.58 19.22; 1.34 10.00 19.05; 3.66 1.89 19.02; 0.04 10.94 18.98; 4.07 6.07 18.76; 5.41 5.21 18.61; 2.07 1.88 19.21; 3.86 14.78 18.32; 2.71 5.23 18.66; 1.44 12.78 18.14; 3.94 2.23 17.43; 1.55 9.27 17.58; 4.10 7.25 17.59; 5.17 14.46 17.37; 2.63 15.19 17.32; 1.36 6.90 17.68; 0.84 0.98 17.48; 0.41 0.89 6.00; 1.88 1.62 8.19; 0.42 0.89 10.50; 1.98 1.63 12.74; 0.51 0.96 14.75; 0.88 3.76 6.00; 2.36 4.49 8.19; 0.89 3.77 10.49; 2.39 4.50 12.78; 0.98 3.82 14.97; 3.36 2.33 6.00; 4.83 3.05 8.19; 3.39 2.33 10.49; 4.88 3.06 12.82; 3.54 2.40 15.41; 1.36 6.63 6.00; 2.83 7.36 8.19; 1.35 6.68 10.50; 2.87 7.40 12.80; 1.34 6.79 14.82; 3.83 5.20 6.00; 5.31 5.92 8.19; 3.84 5.22 10.50; 5.29 5.91 12.77; 3.85 5.18 15.01; 1.83 9.50 6.00; 3.31 10.22 8.19; 1.83 9.50 10.55; 3.25 10.23 12.89; 1.78 9.55 15.55; 4.31 8.07 6.00; 0.36 8.79 8.19; 4.31 8.10 10.54; 0.31 8.82 12.95; 4.14 7.94 15.52; 2.31 12.37 6.00; 3.79 13.09 8.19; 2.30 12.37 10.53; 3.78 13.08 12.83; 2.23 12.37 14.94; 4.78 10.94 6.00; 0.84 11.66 8.19; 4.77 10.91 10.55; 0.77 11.64 12.85; 4.70 10.89 15.12; 2.79 15.24 6.00; 4.36 0.18 8.19; 2.78 15.24 10.51; 4.37 0.15 12.76; 2.76 15.20 15.20; 5.26 13.81 6.00; 1.31 14.53 8.19; 5.25 13.79 10.49; 1.30 14.50 12.81; 5.23 13.84 15.23"}, "notes_on_the_results": {"warnings": ["In the film's middle, bonds have changed by 0.04 Å rms and the spacing by +0.1%. So it is no longer quite the named crystal."]}, "run_times": ["structure search with the learned potential PET-MAD and D3 (187 atoms): 763 s on 16 vCPUs (AMD EPYC).", "r²SCAN+rVV10 relaxation of the stack in our DFT code (187 atoms): 736 s on 32 vCPUs (AMD EPYC).", "r²SCAN+rVV10 gating of the stack with frozen ions in our DFT code, 2 runs (187 atoms): 1,067 to 1,075 s each on 32 vCPUs (AMD EPYC).", "r²SCAN+rVV10 dielectric response of the bulk crystal in our DFT code (44 atoms): 197 s on 32 vCPUs (AMD EPYC)."]}